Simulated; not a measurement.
{"formula": "Pt3Zn2Al", "space_group": "P-3m1", "property": "relaxed structure and formation energy", "method": {"name": "r²SCAN", "program": "our DFT code", "known_error": "On alloys and other crystals with few anions or none in our tests, it missed measured formation enthalpies by 0.05 eV per atom and volumes by 1.5% on average. Its competing phases and elements may have used any of our builds. Put on one zero, their energies agreed within 0.13 meV per atom in nine of ten, but about one magnetic run in fifty ended in another state."}, "notes": ["A learned potential took the relaxation's first steps, and DFT finished it. No distortion of lower symmetry was looked for, except any that an order of spins or orbitals brings, so the crystal may be unstable against one.", "The values with spin–orbit coupling rest on a further run, with no atom moved. All the others leave it out. In our tests on six compounds, our DFT code and VASP differed by 0.01 eV per atom on average in the coupling's effect on the formation energy.", "The hull is built from a list of measured and predicted phases of these elements, in the same method. Most of those were relaxed by a learned potential and then loosely by DFT, which in a few left the potential's cell as it was.", "In our tests the cohesive energies of 22 transition metals missed by 0.4 eV per atom on average, and a compound carries its elements' errors in proportion.", "The states at the Fermi level are averaged over about 0.1 eV.", "A label such as Pt1 counts that element's sites, in the structure's order.", "The formation energy is relative to fcc Pt, hcp Zn and fcc Al."], "values": {"formation_energy_eV_per_atom": -0.734, "energy_above_hull_meV_per_atom": 65, "cohesive_energy_eV_per_atom": 4.66, "band_gap_eV": 0.0, "states_at_fermi_level_per_eV_per_atom": 0.39, "unenhanced_sommerfeld_coefficient_mJ_per_K2_per_mol_of_atoms": 0.93, "density_g_per_cm3": 14.45, "volume_Å3_per_atom": 14.23, "magnetic_order": "none", "formation_energy_with_spin_orbit_eV_per_atom": -0.696, "band_gap_with_spin_orbit_eV": 0.0, "states_at_fermi_level_with_spin_orbit_per_eV_per_atom": 0.4, "dimensions_of_bonding": 3, "is_polar": false, "nearest_neighbours_Å": {"Pt–Al": 2.62, "Pt–Zn": 2.62}, "neighbours": {"Pt1": "6 Zn at 2.62 Å, 2 Al at 2.65 Å and 6 Pt at 3.09 Å", "Pt2": "3 Al at 2.62 Å, 5 Zn (1 at 2.64, 1 at 2.66 and 3 at 2.68 Å) and 6 Pt (3 at 2.98 and 3 at 3.09 Å)", "Zn": "8 Pt at 2.62 to 2.68 Å, 3 Zn at 2.99 Å and 3 Al at 3.08 Å", "Al": "8 Pt (6 at 2.62 and 2 at 2.65 Å) and 6 Zn at 3.08 Å"}, "lowest_mixture_of_other_formulas": [{"formula": "Pt6Zn5Al", "space_group": "Immm", "share_of_atoms": 0.8, "formation_energy_eV_per_atom": -0.721, "structure_is_from": "Alexandria"}, {"formula": "PtAl", "space_group": "P2_13", "share_of_atoms": 0.2, "formation_energy_eV_per_atom": -1.11, "structure_is_from": "the Materials Project"}], "energy_above_that_mixture_meV_per_atom": 65}, "structure": {"cell": {"a": 4.313, "c": 5.3}, "sites": [["Pt", "1a", 0, 0, 0], ["Pt", "2d", "1/3", "2/3", 0.3456], ["Zn", "2d", "1/3", "2/3", 0.8435], ["Al", "1b", 0, 0, 0.5]], "relaxed_in": "r²SCAN", "before_relaxation": {"source": "a calculated one from the Alexandria database", "space_group": "P-3m1", "cell": {"a": 4.353, "c": 5.355}, "sites": [["Pt", "1a", 0, 0, 0], ["Pt", "2d", "1/3", "2/3", 0.3465], ["Zn", "2d", "1/3", "2/3", 0.8444], ["Al", "1b", 0, 0, 0.5]]}}, "notes_on_the_results": {"notes": ["Another structure of this formula, one from Alexandria in space group Cmmm, lies 61 meV per atom below the crystal. That structure has a formation energy of −0.795 eV per atom and 14.2 Å³ per atom, and is listed with 12 atoms in its primitive cell. On its own mesh of k-points, that structure's gap is zero in r²SCAN.", "No lower state came from starting with parallel spins."]}, "run_times": {"relaxation_and_ground_state": ["The learned potential PET-MAD, first guess at the structure, which DFT may not use (6 atoms): 11 s on 4 vCPUs (AMD EPYC).", "Our DFT code, r²SCAN single point, 5 runs (6 atoms): from 7 s (448 k-points, light settings) to 17 s (1,152 k-points) on 4 vCPUs (Intel Xeon), summing to 63 s.", "Our DFT code, r²SCAN relaxation (6 atoms, 525 k-points, 5 steps): 14 s on 4 vCPUs (Intel Xeon).", "Our DFT code, r²SCAN relaxation (6 atoms, 1,152 k-points, 4 steps): 13 s on 16 vCPUs (Intel Xeon).", "Our DFT code, r²SCAN single point with band energies (6 atoms, 486 k-points, bands at 250 k-points): 22 s on 4 vCPUs (Intel Xeon).", "Our DFT code, r²SCAN single point with density of states (6 atoms, 288 k-points, 2,304-point k-mesh for the density of states): 17 s on 4 vCPUs (Intel Xeon).", "Our DFT code, r²SCAN+SOC single point with density of states (6 atoms, 288 k-points, 2,304-point k-mesh for the density of states): 16 s on 16 vCPUs (Intel Xeon).", "Together these used 16 vCPU-minutes."]}}